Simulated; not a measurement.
{"formula": "BaZrO3", "space_group": "R-3c", "property": "spin–orbit splittings at the band edges", "method": {"name": "r²SCAN with spin–orbit coupling", "program": "dft", "known_error": "In our tests on 11 semiconductors with no atom heavier than tellurium, r²SCAN's split-off energies were typically 5% under the measured ones (in Carrier and Wei, arXiv:cond-mat/0403409), while its gaps are usually too narrow, and its spin splittings have had only one test against measurement (Sakano et al., arXiv:1205.3005)."}, "notes": ["The bands, and so the gap, were made self-consistent with spin–orbit coupling, with no atom moved.", "The crystal has an inversion, which with time reversal keeps every level twofold, so no band's spins are split.", "The remaining notes are on the crystal's structure and ground state.", "The gap in r²SCAN is typically 20 to 30% too narrow, by our tests."], "structure": {"cell": {"a": 5.947, "c": 14.564}, "sites": [["Ba", "6a", 0, 0, 0.25], ["Zr", "6b", 0, 0, 0], ["O", "18e", 0.4921, 0, 0.25]], "relaxed_in": "r²SCAN", "starting_structure": "a calculated one from the Open Quantum Materials Database"}, "values": {"r²SCAN_gap_without_the_coupling_eV": 3.74, "r²SCAN_gap_with_the_coupling_eV": 3.71, "valence_top_at": "Γ", "conduction_bottom_at": "Γ", "valence_spin_splitting_meV": 0, "valence_spin_splitting_coefficient_α_eV_Å": 0, "conduction_split_off_energy_eV": 0.083, "conduction_spin_splitting_meV": 0, "conduction_spin_splitting_coefficient_α_eV_Å": 0}, "measured": ["Measured on BaZrO3 (cubic perovskite, Pm-3m): band gap 5.3 eV.", "Measured on BaZrO3 (Pm-3m): band gap 4.97 eV (powder, 295 K, diffuse reflectance)."], "ground_state": {"method": "r²SCAN", "program": "dft", "energy_above_hull_meV_per_atom": 0, "magnetic_order": "none"}, "notes_on_the_results": {"notes": ["Without the coupling, the conduction edge at Γ has three levels within 1.0 meV. With it, the second pair of levels there lies under 1 meV higher than the first, and the third 83 meV higher. That fits one threefold level which the crystal field has split, with a split-off energy of 83 meV, though the levels' orbitals weren't examined.", "Without the coupling, the valence edge isn't a threefold level that lies clear of the other bands, so it gets no split-off energy.", "The remaining notes are on the crystal's structure and ground state.", "The crystal's structure is within 0.1 Å of space group Pm-3m."]}, "run_times": {"this_property": ["r²SCAN+SOC single point with band energies (10 atoms, 4×4×4 k-mesh, with a search for the band edges over many further k-points): 9 s on 16 vCPUs (AMD EPYC)."]}}